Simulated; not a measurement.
{"formula": "Ti2InSn", "space_group": "P4/mmm", "property": "magnetic ground state among collinear orders", "method": {"name": "r²SCAN", "program": "dft", "known_error": "On metals with no moment on V to Ni or in an f shell in our tests, it told rightly whether a magnet has a net moment or is an antiferromagnet in 4 of 7, gave moments to 7 of 18 that have no magnetic order, and made weak magnets' moments several times too large. Its competing phases and elements may have used any of our builds. Put on one zero, their energies agreed within 0.13 meV per atom in nine of ten, but about one magnetic run in fifty ended in another state."}, "notes": ["The moments are spins alone, and a site's is that within a sphere whose radius is about 0.4 of its atom's shortest bond.", "The values with spin–orbit coupling rest on a further run, with no atom moved and the spins started along c. All the others leave it out."], "caution": "Some of these results are doubtful; see the notes after them.", "structure": {"cell": {"a": 4.27, "c": 4.238}, "sites": [["Ti", "2e", 0, 0.5, 0.5], ["In", "1a", 0, 0, 0], ["Sn", "1c", 0.5, 0.5, 0]], "relaxed_in": "r²SCAN", "starting_structure": "a calculated one from the Alexandria database"}, "values": {"magnetic_order": "antiferromagnetic", "kind_of_order_is_decided_in_this_method": true, "net_moment_μB_per_formula_unit": 0.0, "site_moments_μB": {"Ti": [0.88, -0.88]}, "with_spin_orbit": {"sizes_of_spin_moments_μB": {"Ti": 0.89}}, "without_it_on_the_same_k_points": {"sizes_of_spin_moments_μB": {"Ti": 0.89}}, "list_of_orders": [{"order": "the ground state's order (spins opposed in all of the Ti–Ti pairs at 3.00 Å)", "energy_meV_per_magnetic_atom": -26}, {"order": "no moments", "energy_meV_per_magnetic_atom": 0}]}, "ground_state": {"method": "r²SCAN", "program": "dft", "energy_above_hull_meV_per_atom": 76}, "notes_on_the_results": {"notes": ["By their coarse meshes of k-points, the list's energies can be several meV off.", "Spins are opposed in all of the Ti–Ti pairs at 3.02 Å and in all at 4.24 Å. Only some starts reach its moments, and DFT often gives such a metal moments that the real one lacks, so this one's may not be real.", "This is the lowest state found from nine collinear starts. The list's distances and energies, per Ti, are from rougher runs with fewer k-points, on the structure relaxed from parallel spins. With the two compared states relaxed and with the full k-points, this state lies 29 meV per Ti below the state without moments."]}}